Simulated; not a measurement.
{"formula": "SrAu4Al2", "space_group": "I4/mmm", "property": "optical response and colour of a metal", "method": {"name": "r²SCAN", "program": "dft", "known_error": "In our tests on 21 metals, its reflectance near 633 nm missed the measured one by 4 percentage points in the median, but by 19 to 28 in copper, TiN and AuAl₂, and in an earlier test by 38 in VN."}, "notes": ["The spectrum is that of independent particles, without local fields or spin–orbit coupling. The free electrons' damping isn't calculated, but taken as 0.1 eV. The transitions between bands are smeared by 0.1 eV, and their lifetimes, which would smooth peaks and dips, are left out.", "A reflectance is a flat surface's at normal incidence, and the colour is that of its mirror reflection in daylight. They and ε are means over polarisations. The film is free-standing and has that mean ε, and the sunlight is AM1.5G. The sphere is far smaller than the wavelength, and a value for a range is a mean over photon energy.", "r²SCAN puts the filled d bands of Au too high, so any transitions from them begin too low, in a true metal by some tenths of an eV.", "The lowest plasmon is taken as the first energy at which ε₁ rises through zero with an ε₂ under 2, or under 5 if that zero is sharp. The strongest peak of energy loss can lie far higher. Over 8 eV ε₁ often grazes zero, so the plasmon can be many eV wide, and another zero could have counted. Its energy hasn't been tested against measurement."], "values": {"unscreened_plasma_energy_of_free_electrons_eV": 5.52, "least_unscreened_plasma_energy_over_polarisations_eV": 4.95, "polarisation_of_plasmon_and_onset": "across c", "lowest_plasmon_eV": 10.71, "interband_onset_eV": null, "reflectance_percent": {"450 nm": 62, "550 nm": 65, "633 nm": 66, "650 nm": 66}, "permittivity_at_633_nm": {"ε1": -12, "ε2": 21}, "interband_ε2": {"0.5 eV": 84, "0.75 eV": 51, "1 eV": 38, "1.25 eV": 29, "1.5 eV": 25, "2 eV": 20, "3 eV": 9.7, "5 eV": 5.2}, "plasmonic_quality_−ε1/ε2_at_633_nm": 0.56, "colour_CIELAB": {"L*": 85, "a*": 0, "b*": 3, "C*": 3}, "sunlight_absorbed_by_an_opaque_piece_percent": 32, "daylight_through_a_10_nm_film_percent": 23, "width_of_hyperbolic_range_eV": 0.0, "absorption_of_a_small_sphere_in_water_um2_per_um3": {"400 to 700 nm": 17, "700 to 1350 nm": 4.4}, "mean_interband_ε2_from_800_to_2500_nm": 42}, "structure": {"cell": {"a": 6.971, "c": 5.487}, "sites": [["Sr", "2a", 0, 0, 0], ["Au", "8h", 0.3, 0.3, 0], ["Al", "4d", 0, 0.5, 0.25]], "relaxed_in": "r²SCAN", "starting_structure": "a calculated one from the Alexandria database"}, "ground_state": {"method": "r²SCAN", "program": "dft", "energy_above_hull_meV_per_atom": 67, "magnetic_order": "none"}, "notes_on_the_results": {"notes": ["The free electrons' plasma energy is 5.52 eV (5.8 across c and 5.0 along c). The plasmon is given for light polarised across c, where the crystal conducts best. That polarisation's ε₁ first rises through zero at 7.51 eV, but with an ε₂ of 3.1 that is too damped to count as a plasmon. With such a loss a zero counts only if its width is under a fifth of its energy, and this one's width is more than that energy. The lowest zero that is sharp, or has little loss, is the plasmon at 10.71 eV.", "Up to 8 eV, the mean ε₂ of the transitions between bands has a local peak of 84 at 0.5 eV. For light polarised across c, the ε₂ of the transitions between bands is already over 1 at 0.3 eV, the lowest energy that is looked at, so no onset is given. A clear window, in which it stays under 1 just above the plasmon, is looked for only where the plasmon lies under 5 eV.", "At 633 nm, by axis, ε is −15 + 23i across c and −5.2 + 17i along c. Depending on the polarisation, it reflects 70% across c and 58% along c, a contrast of 12 points.", "The absorption of a small sphere of it in water has no strong, clear peak between 0.5 and 5 eV, but rises to 94 μm² per μm³ by 5 eV. The sphere's plasmon needs ε₁ near −3.5 and a small ε₂.", "From 5.87 eV to 6.14 eV, ε₁ is negative for one polarisation and positive for another, and that is the widest of several such stretches. But to count as hyperbolic it has to be larger in size than ε₂ in both, and no such range is 0.05 eV wide. Within that stretch it comes nearest at 6.04 eV, where ε is −0.76 + 3.7i across c and 0.09 + 4.1i along c."]}, "run_times": {"this_property": ["r²SCAN single point with independent-particle optics (7 atoms, 8×8×8 k-mesh, 93 bands, k·p interpolation between the k-points): 86 s on 4 vCPUs (Intel Xeon)."]}}